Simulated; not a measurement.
{"title": "AsHC(CH₃)₃* → AsH* + H* + CH₂C(CH₃)₂(g), at two bonded surface atoms (In–AsHC(CH₃)₃ and P–H) on InP(110)", "sort": "β-hydride elimination", "process": "epitaxy on InP from the vapour, or its doping, pretreatment or contamination", "equation": "AsHC(CH₃)₃* → AsH* + H* + CH₂C(CH₃)₂(g)", "surface": "InP(110): unreconstructed, and the face of cleavage rather than the usual one of growth. It is clean but for the reacting site. The site is two bonded surface atoms (In and P), of which the first bears AsHC(CH₃)₃ and the second H. In the equation, * marks a group on the surface.", "series": [{"series": "β-hydride elimination, as the crystal changes (reaction: AsHC(CH₃)₃* → AsH* + H* + CH₂C(CH₃)₂(g); face: (110); cover of the other sites: none; site: two bonded surface atoms; other atom's group: H)", "what_changes": "the crystal", "here": "InP, at two bonded surface atoms (In–AsHC(CH₃)₃ and P–H)"}, {"series": "β-hydride elimination, as the reaction changes (crystal: InP; face: (110); cover of the other sites: none; site: two bonded surface atoms; other atom's group: H)", "what_changes": "the reaction", "here": "AsHC(CH₃)₃* → AsH* + H* + CH₂C(CH₃)₂(g), at two bonded surface atoms (In–AsHC(CH₃)₃ and P–H)"}], "method": {"slab": "The slab has 5 atomic layers, and was built at the bulk's r²SCAN+rVV10 lattice constants. Its lowest layer is held, as is the underside's ending of H. The top's reconstruction and cover were chosen, and weren't tested against others. For this record DFT relaxed all but the 24 held atoms of the slab's 88 (In₃₀AsP₃₀C₄H₂₃), in a periodic cell of 12.49 by 11.77 Å at 90° (1.47 nm²) that is 30 Å high.", "dft": "Plane-wave PAW DFT in our DFT code, with a cutoff of 510 eV (around which the plane waves fade out), a 2×2 mesh of k-points shifted from Γ by 0.5 and 0.5 of a step, Gaussian smearing of 0.02 eV and a dipole correction. Each gas is one molecule in a box, at the same cutoff. Structures were converged on r²SCAN+rVV10's own forces, to 0.03 eV/Å unless a doubt says otherwise, by our optimiser, in which a learned potential only chooses the next point. Each energy is then a single point with a search for lower electronic states, magnetic ones included. The values in HSE06-D3(BJ), rev-vdW-DF2 and RPBE are such single points on r²SCAN+rVV10's structures, and not those methods' own minima or saddles. RPBE has no dispersion term, so can put a state that dispersion binds, as it does a large adsorbed molecule, far too high.", "search": "Paths were searched with the potential PET-MAD (PET-MAD-S 1.6, learned from r²SCAN without spin), with D3(BJ) added. From 9 choices of reacting atoms it relaxed 107 poses with the bonds half made, tried to climb from 14 of them to saddles, and drove the bonds from 10 other starts, and found 6 paths, repeats included. The choices were of these sorts: the group's β H atom goes to a surface P atom that is three or more bonds from its site; the group's β H atom goes to a surface P atom that is bonded to its site. 3 of the lowest paths were then tried in DFT. The record gives one that runs downhill from the gas if there is one, and otherwise the lowest, preferring those without side reactions. Each saddle has a negative curvature in DFT, and was followed down on both sides. A lower path, or another reaction altogether, may exist.", "zero_point_terms": "They are harmonic, from the vibrations of 19 atoms at and around the reacting bonds, with all the others held. Each is for r²SCAN+rVV10's own states, and needn't suit a method whose value is between others. ", "warnings": "The optimiser's points go through the program's interface for dynamics, which can warn of a trajectory's energy whenever the search jumps to an unrelated structure. A real change of electronic state at a given structure shows against its single point, and is then listed as a doubt."}, "known_errors": ["Too few measurements were found to check this sort of step. Against 2 barriers to ethylene's leaving from ethyl groups on Si(001), with and without Ge, with zero-point terms added and the lowest of our mechanisms for each, r²SCAN+rVV10 was off by 0.06 eV on average (3% of their mean size), and too high in 1. On the same structures the error was 0.17 eV (9%) in HSE06-D3(BJ), 0.16 eV (8%) in rev-vdW-DF2, 0.59 eV (31%) in RPBE. Both references rest on desorption peaks with an assumed prefactor, and are uncertain by about 15%.", "In 94 random steps of this kind, a second search with two to four times the tries found a path more than 0.1 eV lower, or one with no barrier, in 6, where barriers averaged 1.0 eV. Six slower ones hadn't ended, and neither search can find a mechanism that wasn't among its routes.", "On our structures, mostly of non-metals, VASP's single points repeated 133 of r²SCAN+rVV10's barriers to 0.008 eV on average (1% of their mean size), and 159 reaction energies to 0.012 eV (1%). A finer k-mesh moved such values by under 0.01 eV on average (under 1%), and by 0.17 eV at most.", "Energies are electronic ones, extrapolated to no smearing, with no zero-point, thermal or entropy terms and no spin–orbit coupling. They hold for this slab and coverage, and the slab's size wasn't varied for this case."], "doubts": ["Some of these results are doubtful; see the notes after them."], "reacting_bonds": {"site_and_mechanism": "the group's β H atom goes to a surface P atom that is bonded to its site", "bonds_to_form": ["H77–P5"], "bonds_to_break": ["C76–H77", "As74–C75"], "bonds_free_to_break_or_stay": ["As74–C76"]}, "outcome": "One saddle was found on the path.", "values": [{"quantity": "barrier"}, {"quantity": "reverse barrier"}, {"quantity": "reaction energy", "definition": "The energy of the products apart less that of the surface before the step. It's negative where the step releases energy. The surface after was relaxed from this path's end, and may not be in its lowest form.", "eV": {"r²SCAN+rVV10": 2.09, "HSE06-D3(BJ)": 2.18, "rev-vdW-DF2": 1.77, "RPBE": 1.32}, "agreement": "The slab's 3 methods with dispersion agree on the sign, and span 0.41 eV, or 20% of r²SCAN+rVV10's value. RPBE, without dispersion, has the same sign as r²SCAN+rVV10.", "zero_point_term_to_add_eV": {"r²SCAN+rVV10": -0.16}}, {"quantity": "reaction energy to the lowest product found", "definition": "The same equation's energy, to the lowest product of a separate search over sites and conformers, which was built by rule and relaxed by DFT. No path to that product was calculated. This case's series take this value. Its route or site, before it relaxed: with the group's As atom in the trough, on three atoms of the surface. In it In2 is bonded to H78, P10, P14 and P11; In8 is bonded to P20, P5, P4 and As74; In9 is bonded to P5, P6 and P21; P11 is bonded to As74, In23, In3 and In2; As74 is bonded to H88, P11 and In8; H78 is bonded to In2.", "eV": {"r²SCAN+rVV10": 1.26, "HSE06-D3(BJ)": 1.36, "rev-vdW-DF2": 1.14, "RPBE": 0.62}, "agreement": "The slab's 3 methods with dispersion agree on the sign, and span 0.22 eV, or 17% of r²SCAN+rVV10's value. RPBE, without dispersion, has the same sign as r²SCAN+rVV10."}, {"quantity": "reaction energy before anything leaves", "definition": "The energy of the path's end less that of the surface before the step.", "eV": {"r²SCAN+rVV10": 1.66, "HSE06-D3(BJ)": 1.66, "rev-vdW-DF2": 1.4, "RPBE": 1.53}, "agreement": "The slab's 3 methods with dispersion agree on the sign, and span 0.26 eV, or 16% of r²SCAN+rVV10's value. RPBE, without dispersion, has the same sign as r²SCAN+rVV10.", "zero_point_term_to_add_eV": {"r²SCAN+rVV10": -0.13}}, {"quantity": "desorption energy of what leaves", "definition": "The energy of the products apart less that of the path's end. It includes the surface's relaxation afterwards, and no barrier to it was searched for.", "eV": {"r²SCAN+rVV10": 0.42, "HSE06-D3(BJ)": 0.52, "rev-vdW-DF2": 0.37, "RPBE": -0.22}, "agreement": "The slab's 3 methods with dispersion agree on the sign, and span 0.15 eV, or 36% of r²SCAN+rVV10's value. RPBE, without dispersion, has the opposite sign to r²SCAN+rVV10.", "zero_point_term_to_add_eV": {"r²SCAN+rVV10": -0.02}}], "states": {"about": "All of these are r²SCAN+rVV10's, unless a key names another method. An atom's number is its place in the cell, and a bonded neighbour is any atom within about 1.3 times the sum of the covalent radii, which at a saddle can be a mere contact. Energies count from the surface before the step, with any arriving gas far away. An imaginary wavenumber is from DFT's curvature along a direction that the optimiser's model gave, so its size is a lower limit. Stiff vibrations are the harmonic ones above 1300 cm⁻¹, of the atoms around the reacting bonds alone. A slab's gap and edges are those of the whole thin slab at its k-points, surface states and underside included, so they aren't the material's own. Those points omit Γ, so they can overstate even the slab's gap, and serve only to compare states. Where a molecule has no bound empty level, its LUMO is a state of its box. The dipole is the whole cell's, and is positive where its positive end is on top.", "in_order": [{"state": "the surface before the step", "is": "a minimum", "energy_eV": 0.0, "lengths_Å": {"H77–P5": 6.32, "C76–H77": 1.1, "As74–C75": 2.03, "As74–C76": 2.84}, "bonded_neighbours_Å": {"P5": "In9 2.49, In17 2.53, In8 2.55", "As74": "H88 1.52, C75 2.03, In8 2.62", "C75": "C84 1.52, C80 1.52, C76 1.53, As74 2.03", "C76": "H79 1.09, H78 1.09, H77 1.10, C75 1.53", "H77": "C76 1.10"}, "bader_charges_e": {"P5": -0.85, "As74": 0.26, "C75": -0.18, "C76": 0.04, "H77": -0.02}, "gap_eV": {"r²SCAN+rVV10": 1.95, "HSE06-D3(BJ)": 2.39}, "band_edges_from_the_vacuum_eV": {"r²SCAN+rVV10": {"highest_filled": -5.36, "lowest_empty": -3.41}, "HSE06-D3(BJ)": {"highest_filled": -5.61, "lowest_empty": -3.23}}, "dipole_e_Å": 0.14}, {"state": "the path's start", "is": "a minimum", "energy_eV": 0.01, "lengths_Å": {"H77–P5": 3.76, "C76–H77": 1.09, "As74–C75": 2.03, "As74–C76": 2.98}}, {"state": "the saddle", "is": "a saddle", "energy_eV": 2.67, "lengths_Å": {"H77–P5": 1.75, "C76–H77": 1.34, "As74–C75": 3.55, "As74–C76": 4.28}, "angles_deg": {"C76–H77–P5": 174}, "imaginary_wavenumber_per_cm": 816, "bonded_neighbours_Å": {"P5": "H77 1.75, In9 2.48, In17 2.52, In8 2.57", "As74": "H88 1.53, In8 2.50", "C75": "C76 1.39, C80 1.49, C84 1.49", "C76": "H78 1.09, H79 1.09, H77 1.34, C75 1.39", "H77": "C76 1.34, P5 1.75"}, "bader_charges_e": {"P5": -0.8, "As74": -0.23, "C75": 0.01, "C76": -0.1, "H77": 0.14}, "gap_eV": {"r²SCAN+rVV10": 0.51, "HSE06-D3(BJ)": 0.82}, "dipole_e_Å": 0.24}, {"state": "the path's end", "is": "a minimum", "energy_eV": 1.66, "lengths_Å": {"H77–P5": 1.42, "C76–H77": 2.79, "As74–C75": 5.87, "As74–C76": 5.63}, "bonded_neighbours_Å": {"P5": "H77 1.42, In9 2.53, In17 2.60, In8 2.62", "As74": "H88 1.53, P11 2.49, In8 2.62", "C75": "C76 1.33, C80 1.50, C84 1.50", "C76": "H78 1.08, H79 1.08, C75 1.33", "H77": "P5 1.42"}, "bader_charges_e": {"P5": -0.16, "As74": 0.02, "C75": -0.02, "C76": -0.06, "H77": -0.47}, "gap_eV": {"r²SCAN+rVV10": 0.85, "HSE06-D3(BJ)": 1.14}, "dipole_e_Å": 0.27, "other_bonds_since_the_reactants": "P11–As74 formed"}, {"state": "the surface after the step", "is": "a minimum", "lengths_Å": {"H77–P5": 1.42}, "stiff_vibrations_per_cm": [2104, 2398], "bonded_neighbours_Å": {"P5": "H77 1.42, In9 2.54, In17 2.61, In8 2.62", "As74": "H88 1.53, P11 2.48, In8 2.62", "H77": "P5 1.42"}, "bader_charges_e": {"P5": -0.16, "As74": 0.04, "H77": -0.49}, "gap_eV": {"r²SCAN+rVV10": 0.86, "HSE06-D3(BJ)": 1.15}, "band_edges_from_the_vacuum_eV": {"r²SCAN+rVV10": {"highest_filled": -4.34, "lowest_empty": -3.48}, "HSE06-D3(BJ)": {"highest_filled": -4.42, "lowest_empty": -3.28}}, "dipole_e_Å": 0.16, "other_bonds_since_the_reactants": "P11–As74 formed"}, {"state": "the leaving gas", "is": "a molecule of C₄H₈", "bonded_neighbours_Å": {"C75": "C76 1.33, C84 1.50, C80 1.50", "C76": "H79 1.08, H78 1.08, C75 1.33"}, "bader_charges_e": {"C75": -0.01, "C76": -0.05}, "homo_lumo_gap_eV": {"r²SCAN+rVV10": 5.79, "HSE06-D3(BJ)": 6.18}}]}, "structures": {"about": "Positions in Å of the reacting groups and the atoms that hold them, with the vacuum along +z. The slab is periodic in its plane, so two bonded atoms may be printed a cell apart. The minima and saddles are r²SCAN+rVV10's.", "the path's start": "P5 6.23 4.12 16.02; In8 4.39 5.88 15.91; In9 8.29 5.37 15.37; P11 6.27 10.00 15.97; In17 6.21 2.93 13.78; As74 4.27 7.60 17.90; C75 3.19 6.57 19.28; C76 3.60 5.11 19.40; H77 3.43 4.56 18.48; H78 4.66 5.02 19.65; H79 3.02 4.63 20.20; C80 3.42 7.30 20.60; H81 2.82 6.83 21.39; H82 4.47 7.25 20.91; H83 3.13 8.35 20.54; C84 1.72 6.69 18.87; H85 1.08 6.23 19.64; H86 1.41 7.73 18.75; H87 1.53 6.17 17.93; H88 5.62 7.09 18.41", "the saddle": "P5 6.22 4.30 15.74; In8 4.32 6.01 16.06; In9 8.40 5.43 15.35; P11 6.25 9.99 16.01; In17 6.23 2.83 13.69; As74 4.63 6.87 18.39; C75 5.30 3.53 19.40; C76 5.99 2.81 18.44; H77 6.11 3.52 17.30; H78 7.06 2.66 18.60; H79 5.48 1.96 17.99; C80 6.02 4.29 20.46; H81 6.22 3.60 21.29; H82 6.99 4.65 20.11; H83 5.44 5.12 20.84; C84 3.83 3.33 19.57; H85 3.68 2.55 20.33; H86 3.33 4.23 19.92; H87 3.36 2.99 18.65; H88 6.12 6.61 18.14", "the path's end": "P5 6.21 4.48 15.59; In8 4.22 6.16 15.85; In9 8.51 5.50 15.30; P11 5.86 9.47 16.30; In17 6.28 2.77 13.63; As74 4.45 7.98 17.72; C75 5.03 1.99 18.58; C76 6.26 1.49 18.49; H77 6.34 3.64 16.72; H78 7.14 2.09 18.71; H79 6.43 0.45 18.20; C80 4.76 3.40 19.00; H81 4.15 3.42 19.91; H82 5.68 3.96 19.18; H83 4.18 3.93 18.23; C84 3.81 1.16 18.28; H85 3.08 1.22 19.09; H86 3.30 1.54 17.38; H87 4.07 0.11 18.14; H88 5.74 7.30 18.19"}, "notes_on_the_results": {"doubts": ["Another proposed path, which might be lower, came to nothing in DFT. A fragment took another site first."]}, "run_times": ["relaxations with the learned potential PET-MAD and D3(BJ) (88 atoms): 45 s on 8 vCPUs (Intel Xeon).", "search for the step's paths with the learned potential PET-MAD and D3(BJ) (88 atoms): 2,225 s on 16 vCPUs (Intel Xeon).", "r²SCAN+rVV10 relaxation in our DFT code, with the learned potential PET-MAD choosing the steps, 7 runs (76 to 88 atoms): 46 to 448 s each on 16 vCPUs (AMD EPYC, AMD EPYC 9755).", "r²SCAN+rVV10 single point in our DFT code, with a search for lower electronic states, 10 runs (76 to 88 atoms): 93 to 374 s each on 16 vCPUs (AMD EPYC, AMD EPYC 9755, Intel Xeon, Intel Xeon 6975P-C).", "r²SCAN+rVV10 search for saddles and their ends in our DFT code, with the learned potential PET-MAD choosing the steps (88 atoms): 6,385 s on 16 vCPUs (AMD EPYC).", "search for the lowest product with the learned potential PET-MAD and D3(BJ), 2 runs (88 atoms): 204 to 920 s each on 16 vCPUs (AMD EPYC).", "r²SCAN+rVV10 relaxation of a molecule in our DFT code, with the learned potential PET-MAD choosing the steps (12 atoms): 25 s on 8 vCPUs (AMD EPYC).", "r²SCAN+rVV10 single point of a molecule in our DFT code, with a search for lower electronic states (12 atoms): 46 s on 8 vCPUs (AMD EPYC 9755).", "rev-vdW-DF2 single point in our DFT code, with a search for lower electronic states, 2 runs (76 to 88 atoms): 147 to 156 s each on 16 vCPUs (AMD EPYC 9755).", "RPBE single point in our DFT code, with a search for lower electronic states, 2 runs (76 to 88 atoms): 129 to 164 s each on 16 vCPUs (AMD EPYC 9755).", "HSE06-D3(BJ) single point in our DFT code, with a search for lower electronic states, 2 runs (76 to 88 atoms): 21 to 25 s each on one H100.", "ωB97M-V single point in our DFT code, with a search for lower electronic states (76 atoms): 72 s on one H100.", "rev-vdW-DF2 single point of a molecule in our DFT code, with a search for lower electronic states (12 atoms): 20 s on 8 vCPUs (AMD EPYC 9755).", "RPBE single point of a molecule in our DFT code, with a search for lower electronic states (12 atoms): 10 s on 8 vCPUs (AMD EPYC).", "HSE06-D3(BJ) single point of a molecule in our DFT code, with a search for lower electronic states (12 atoms): 22 s on 8 vCPUs (AMD EPYC).", "rev-vdW-DF2 single points on 3 structures in our DFT code, with a search for lower electronic states (88 atoms): 382 s on 16 vCPUs (AMD EPYC).", "RPBE single points on 3 structures in our DFT code, with a search for lower electronic states (88 atoms): 683 s on 16 vCPUs (Intel Xeon).", "HSE06-D3(BJ) single points on 3 structures in our DFT code, with a search for lower electronic states (88 atoms): 64 s on one H100.", "r²SCAN+rVV10 force constants by finite differences in our DFT code, 4 runs (76 to 88 atoms): 623 to 2,260 s each on 16 vCPUs (AMD EPYC).", "r²SCAN+rVV10 force constants by finite differences in our DFT code (12 atoms): 223 s on 8 vCPUs (AMD EPYC)."]}